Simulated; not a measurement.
{"material": "Hf₂Ga₃ on c-BN(110)", "family": "contacts to nitride semiconductors", "design": {"semiconductor": "c-BN", "face": "(110)", "contact": "Hf2Ga3"}, "name": "Hf₂Ga₃ on c-BN(110)", "semiconductor": "c-BN", "semiconductor_face": "(110)", "contact": "Hf2Ga3", "contact_structure": "relaxed from COD 1522706", "contact_space_group": "Fdd2", "spin": "none, so any magnetic order is left out", "terminating_element": null, "segregated_element": null, "method": "Periodic cells of alternating semiconductor and contact, each with two interfaces and its own orientation of the contact, which takes the strain. The learned potential PET-MAD chose each cell's endings and arrangement. Our DFT code then relaxed all but the semiconductor's middle in r²SCAN (PAW, 480 eV). A barrier joins r²SCAN's Fermi level to the bulk's HSE06 band edges through the electrostatic potential in that middle, with spin–orbit coupling in the valence edge. It and the interface energy are means of the cell's two interfaces. The interface energy is against the bulk semiconductor and the strained contact, whose strain energy is the learned potential's, at the chemical potentials given, which are in the middle of any range that is left free, and against the pure element for any added atoms. That with no reservoir has each cell at the potentials that favour it least, of those that the two crystals allow. A relaxation has settled once its forces are under 0.12 eV/Å and the next step promises under 0.03 eV, or once they are under 0.35 eV/Å and two steps have gained under 0.03 eV.", "check_against_measurements": {"summary": "This method failed its comparison with measurements on such contacts. Against published electron barriers of 13 contacts on GaN and AlN, it was 1.16 eV off (root mean square), though studies of n-type and p-type layers differ by more than that among themselves. Within one study, the difference between two contacts was 1.00 eV off, which is worse than the 0.42 eV of predicting none. AlGaN₂, BN, most compounds and interface energies are unchecked. That comparison came before the search was made to favour stoichiometric faces, and a rerun of most of its cases was still worse than predicting none. The calculated gaps of GaN and AlN are 3.15 and 5.61 eV, against a measured 3.43 (Liu et al., MRS Proceedings) and 6.02 (Physical Review B 82, 075208, 2010). So these values are this method's, and aren't known to be a real contact's.", "properties": {}}, "notes": ["with one cell, the barrier is that of the arrangement found, and another search could give a different one", "every interface is clean and at 0 K; the search lets the outer 3 to 4 Å of each crystal mix, which for a reactive metal can take up most or all of the contact, as that may be only 11 Å thick", "the search is short and can miss the lowest arrangement, and the barriers have no image lowering or band bending", "the k-mesh is shifted to leave out the zone's centre, so states at a band's very edge aren't sampled; a negative barrier means that the Fermi level lies in the band, and its size is rough", "VASP supplied the band edges' small steps from the k-mesh to the true extrema, and the spin–orbit shift", "in choosing the cells, any more or less N than a stoichiometric face has was priced at whichever end of the semiconductor's range of chemical potentials favours it least"], "electron_barrier_eV": 3.08, "hole_barrier_eV": 2.7, "hse06_band_gap_eV": 5.78, "interface_energy_J_per_m2": 2.89, "interface_energy_with_no_reservoir_J_per_m2": 3.47, "values_are": "means over the cells", "cells_without_a_result": 0, "barrier_standard_error_eV": 0.44, "barrier_standard_error_is": "from the difference between a cell's two interfaces", "chemical_potentials_against_the_elements_eV": {"B": -1.32, "N": -1.32, "Hf": -0.7, "Ga": -0.47}, "cells": [{"contact_face": "(100)", "contact_strains_percent": [6.1, -6.2], "area_angstrom2": 36.9, "formula": "B60Ga15Hf10N62", "electron_barrier_eV": 3.08, "hole_barrier_eV": 2.7, "interface_energy_J_per_m2": 2.89, "rough_electron_barriers_at_the_semiconductors_upper_and_lower_faces_from_the_field_in_its_middle_eV": [2.64, 3.53], "k_mesh": [6, 4, 1], "largest_force_eV_per_angstrom": 0.144, "relaxation_settled": true, "thickest_mixed_layer_angstrom": 0.0, "contact_atoms": 25, "contact_atoms_over_3.6_angstrom_from_the_semiconductors": 14, "structure_from_the_learned_potential": {"lattice_angstrom": [[-5.11, 0.0, 0.0], [-2.555, -7.227, 0.0], [1.253, 0.123, 32.139]], "species": ["Hf", "Ga", "Ga", "Hf", "Ga", "Ga", "Hf", "N", "Ga", "B", "B", "N", "N", "N", "N", "B", "B", "N", "N", "B", "B", "B", "N", "B", "N", "B", "B", "N", "N", "N", "N", "B", "B", "B", "B", "N", "N", "B", "B", "N", "N", "N", "N", "N", "N", "B", "B", "B", "B", "N", "N", "N", "N", "B", "B", "B", "B", "N", "N", "N", "N", "B", "B", "B", "B", "N", "N", "N", "N", "B", "B", "B", "B", "N", "N", "N", "N", "B", "B", "B", "B", "N", "N", "N", "N", "B", "B", "B", "B", "B", "N", "B", "B", "N", "N", "B", "N", "N", "N", "B", "N", "B", "B", "N", "B", "B", "B", "B", "N", "N", "N", "N", "B", "N", "B", "B", "B", "B", "N", "N", "N", "B", "B", "B", "N", "N", "N", "N", "B", "N", "Ga", "Hf", "Hf", "Ga", "Ga", "Ga", "Hf", "Hf", "Ga", "Ga", "Ga", "Hf", "Hf", "Ga", "Ga", "Hf", "Ga"], "cartesian_positions_angstrom": [[-6.224, -5.257, -12.634], [-3.798, -4.1, -12.56], [-2.062, -2.379, -12.079], [-3.549, -6.884, -11.406], [-3.562, -0.418, -11.19], [-2.528, -4.374, -10.356], [-5.048, -2.605, -10.196], [-5.108, -0.578, -9.81], [-5.252, -5.333, -9.737], [-2.546, -7.162, -8.428], [-2.562, -3.507, -8.299], [-3.871, -6.358, -8.278], [-1.249, -2.744, -8.276], [-6.338, -6.345, -8.266], [-3.871, -2.749, -8.263], [-5.119, -3.595, -8.13], [-5.101, -7.068, -7.988], [-5.106, -0.893, -7.072], [-2.562, -4.538, -7.064], [-1.25, -1.805, -7.056], [-3.858, -1.81, -7.052], [-3.83, -5.428, -7.018], [-2.555, -0.942, -7.035], [-6.401, -5.429, -7.002], [-5.117, -4.561, -6.976], [-7.667, -7.236, -5.755], [-2.554, -3.603, -5.752], [-1.274, -2.706, -5.751], [-3.836, -2.71, -5.751], [-3.832, -6.33, -5.739], [-6.393, -6.33, -5.73], [-5.109, -3.613, -5.711], [-5.111, -7.227, -5.703], [-3.838, -1.812, -4.47], [-1.276, -1.812, -4.464], [-2.557, -4.518, -4.48], [-5.115, -0.909, -4.476], [-3.829, -5.423, -4.459], [-6.39, -5.42, -4.455], [-2.557, -0.91, -4.465], [-5.109, -4.522, -4.455], [-6.387, -6.323, -3.194], [-3.832, -6.323, -3.194], [-3.832, -2.71, -3.194], [-1.278, -2.71, -3.194], [-5.11, -3.613, -3.194], [-2.555, -3.613, -3.194], [-2.555, 0.0, -3.194], [0.0, 0.0, -3.194], [-5.11, -4.517, -1.916], [-2.555, -4.517, -1.916], [-2.555, -0.903, -1.916], [-5.11, -0.903, -1.916], [-3.832, -1.807, -1.916], [-1.278, -1.807, -1.916], [-3.832, -5.42, -1.916], [-6.387, -5.42, -1.916], [-3.832, -2.71, -0.639], [-1.278, -2.71, -0.639], [-3.832, -6.323, -0.639], [-6.387, -6.323, -0.639], [-2.555, 0.0, -0.639], [0.0, 0.0, -0.639], [-2.555, -3.613, -0.639], [-5.11, -3.613, -0.639], [-2.555, -0.903, 0.639], [-5.11, -0.903, 0.639], [-2.555, -4.517, 0.639], [-5.11, -4.517, 0.639], [-3.832, -5.42, 0.639], [-6.387, -5.42, 0.639], [-1.278, -1.807, 0.639], [-3.832, -1.807, 0.639], [-3.832, -6.323, 1.916], [-6.387, -6.323, 1.916], [-1.278, -2.71, 1.916], [-3.832, -2.71, 1.916], [-2.555, -3.613, 1.916], [-5.11, -3.613, 1.916], [0.0, 0.0, 1.916], [-2.555, 0.0, 1.916], [-2.555, -4.517, 3.194], [-5.11, -4.517, 3.194], [-5.11, -0.903, 3.194], [-2.555, -0.903, 3.194], [-1.278, -1.807, 3.194], [-3.832, -1.807, 3.194], [-6.387, -5.42, 3.194], [-3.832, -5.42, 3.194], [-5.111, -3.61, 4.459], [-1.278, -2.706, 4.462], [-2.555, -7.224, 4.458], [-5.111, -7.22, 4.462], [-3.832, -6.321, 4.466], [-6.39, -6.32, 4.473], [-2.556, -3.608, 4.464], [-3.836, -2.709, 4.467], [-5.112, -4.52, 5.742], [-5.108, -0.903, 5.738], [-1.279, -1.808, 5.727], [-2.56, -0.904, 5.748], [-3.83, -5.415, 5.731], [-6.391, -5.411, 5.733], [-2.556, -4.518, 5.751], [-3.832, -1.809, 5.73], [-5.113, -3.618, 6.982], [-2.554, -7.226, 6.987], [-5.106, -7.213, 6.984], [-1.285, -2.723, 7.006], [-3.829, -6.318, 7.02], [-6.387, -6.321, 7.022], [-3.83, -2.721, 7.023], [-2.555, -3.63, 7.022], [-5.113, -0.938, 8.251], [-1.278, -1.81, 8.257], [-3.836, -1.812, 8.312], [-6.414, -5.416, 8.32], [-3.812, -5.41, 8.321], [-2.558, -0.919, 8.322], [-2.551, -4.527, 8.338], [-5.117, -4.547, 8.338], [-5.088, -3.428, 9.313], [-5.116, -7.057, 9.363], [-0.033, -0.016, 9.434], [-1.243, -2.707, 9.52], [-3.837, -6.371, 9.57], [-3.849, -2.729, 9.583], [-6.408, -6.414, 9.587], [-2.546, -3.561, 9.645], [-2.527, -4.205, 11.009], [-0.726, -1.586, 11.111], [-2.464, -6.187, 11.518], [-3.591, -3.06, 12.376], [-6.171, -3.928, 12.456], [-4.688, -5.916, 13.178], [-3.747, -0.453, 13.654], [-1.156, -1.494, 13.837], [-2.395, -5.108, 14.75], [-4.99, -3.961, 14.872], [-3.234, -2.187, 15.53], [-5.002, -0.447, 16.093], [-4.956, -6.534, 16.133], [-1.117, -2.922, 17.13], [-3.738, -4.093, 17.184], [-7.036, -5.794, 17.782], [-3.659, -1.48, 18.53], [-1.173, -0.342, 18.369]]}, "structure_relaxed_in_r2scan": {"lattice_angstrom": [[-5.11, 0.0, 0.0], [-2.555, -7.227, 0.0], [1.261, -0.019, 32.105]], "species": ["Hf", "Ga", "Ga", "Hf", "Ga", "Ga", "Hf", "N", "Ga", "B", "B", "N", "N", "N", "N", "B", "B", "N", "N", "B", "B", "B", "N", "B", "N", "B", "B", "N", "N", "N", "N", "B", "B", "B", "B", "N", "N", "B", "B", "N", "N", "N", "N", "N", "N", "B", "B", "B", "B", "N", "N", "N", "N", "B", "B", "B", "B", "N", "N", "N", "N", "B", "B", "B", "B", "N", "N", "N", "N", "B", "B", "B", "B", "N", "N", "N", "N", "B", "B", "B", "B", "N", "N", "N", "N", "B", "B", "B", "B", "B", "N", "B", "B", "N", "N", "B", "N", "N", "N", "B", "N", "B", "B", "N", "B", "B", "B", "B", "N", "N", "N", "N", "B", "N", "B", "B", "B", "B", "N", "N", "N", "B", "B", "B", "N", "N", "N", "N", "B", "N", "Ga", "Hf", "Hf", "Ga", "Ga", "Ga", "Hf", "Hf", "Ga", "Ga", "Ga", "Hf", "Hf", "Ga", "Ga", "Hf", "Ga"], "cartesian_positions_angstrom": [[-6.262, -5.081, -12.647], [-3.828, -3.897, -12.563], [-2.049, -2.223, -12.051], [-3.564, -6.726, -11.269], [-3.587, -0.295, -11.212], [-2.524, -4.204, -10.412], [-5.006, -2.556, -10.221], [-5.066, -0.546, -9.794], [-5.437, -5.251, -9.744], [-2.534, -7.152, -8.4], [-2.569, -3.502, -8.299], [-3.868, -6.354, -8.297], [-1.26, -2.718, -8.289], [-6.33, -6.324, -8.26], [-3.869, -2.733, -8.266], [-5.128, -3.578, -8.15], [-5.091, -7.064, -8.01], [-5.104, -0.884, -7.067], [-2.557, -4.52, -7.061], [-1.254, -1.79, -7.073], [-3.86, -1.793, -7.061], [-3.826, -5.406, -7.04], [-2.554, -0.922, -7.031], [-6.395, -5.403, -7.008], [-5.112, -4.534, -6.981], [-7.665, -7.23, -5.764], [-2.556, -3.602, -5.761], [-1.275, -2.705, -5.754], [-3.835, -2.704, -5.748], [-3.829, -6.324, -5.745], [-6.392, -6.324, -5.735], [-5.109, -3.605, -5.725], [-5.109, -7.218, -5.714], [-3.834, -1.81, -4.477], [-1.275, -1.81, -4.479], [-2.555, -4.515, -4.473], [-5.11, -0.907, -4.475], [-3.829, -5.419, -4.472], [-6.391, -5.419, -4.468], [-2.554, -0.906, -4.466], [-5.11, -4.518, -4.459], [-6.387, -6.323, -3.194], [-3.832, -6.323, -3.194], [-3.832, -2.71, -3.194], [-1.278, -2.71, -3.194], [-5.11, -3.613, -3.194], [-2.555, -3.613, -3.194], [-2.555, 0.0, -3.194], [0.0, 0.0, -3.194], [-5.11, -4.517, -1.916], [-2.555, -4.517, -1.916], [-2.555, -0.903, -1.916], [-5.11, -0.903, -1.916], [-3.832, -1.807, -1.916], [-1.278, -1.807, -1.916], [-3.832, -5.42, -1.916], [-6.387, -5.42, -1.916], [-3.832, -2.71, -0.639], [-1.278, -2.71, -0.639], [-3.832, -6.323, -0.639], [-6.387, -6.323, -0.639], [-2.555, 0.0, -0.639], [0.0, 0.0, -0.639], [-2.555, -3.613, -0.639], [-5.11, -3.613, -0.639], [-2.555, -0.903, 0.639], [-5.11, -0.903, 0.639], [-2.555, -4.517, 0.639], [-5.11, -4.517, 0.639], [-3.832, -5.42, 0.639], [-6.387, -5.42, 0.639], [-1.278, -1.807, 0.639], [-3.832, -1.807, 0.639], [-3.832, -6.323, 1.916], [-6.387, -6.323, 1.916], [-1.278, -2.71, 1.916], [-3.832, -2.71, 1.916], [-2.555, -3.613, 1.916], [-5.11, -3.613, 1.916], [0.0, 0.0, 1.916], [-2.555, 0.0, 1.916], [-2.555, -4.517, 3.194], [-5.11, -4.517, 3.194], [-5.11, -0.903, 3.194], [-2.555, -0.903, 3.194], [-1.278, -1.807, 3.194], [-3.832, -1.807, 3.194], [-6.387, -5.42, 3.194], [-3.832, -5.42, 3.194], [-5.11, -3.612, 4.464], [-1.278, -2.71, 4.469], [-2.555, -7.226, 4.464], [-5.11, -7.224, 4.465], [-3.833, -6.322, 4.472], [-6.387, -6.323, 4.473], [-2.555, -3.616, 4.47], [-3.831, -2.711, 4.473], [-5.11, -4.516, 5.75], [-5.11, -0.904, 5.739], [-1.279, -1.808, 5.738], [-2.555, -0.901, 5.75], [-3.83, -5.42, 5.749], [-6.39, -5.418, 5.749], [-2.555, -4.519, 5.755], [-3.831, -1.808, 5.746], [-5.109, -3.607, 7.003], [-2.554, -7.226, 7.009], [-5.11, -7.209, 7.005], [-1.283, -2.717, 7.007], [-3.83, -6.318, 7.024], [-6.388, -6.319, 7.027], [-3.828, -2.715, 7.027], [-2.555, -3.626, 7.04], [-5.116, -0.935, 8.26], [-1.277, -1.808, 8.273], [-3.836, -1.807, 8.329], [-6.405, -5.419, 8.35], [-3.815, -5.406, 8.343], [-2.557, -0.918, 8.319], [-2.544, -4.526, 8.34], [-5.111, -4.527, 8.336], [-5.085, -3.428, 9.343], [-5.117, -7.056, 9.368], [-0.037, -0.038, 9.476], [-1.241, -2.701, 9.528], [-3.842, -6.366, 9.555], [-3.846, -2.728, 9.6], [-6.407, -6.415, 9.587], [-2.54, -3.562, 9.644], [-2.514, -4.204, 10.999], [-0.786, -1.54, 11.114], [-2.497, -6.161, 11.51], [-3.6, -3.015, 12.332], [-6.176, -3.911, 12.437], [-4.678, -5.829, 13.23], [-3.778, -0.357, 13.66], [-1.174, -1.436, 13.756], [-2.408, -5.022, 14.738], [-5.024, -3.881, 14.848], [-3.261, -2.12, 15.48], [-5.038, -0.372, 16.028], [-4.98, -6.44, 16.166], [-1.147, -2.853, 17.114], [-3.767, -3.995, 17.158], [-7.106, -5.727, 17.782], [-3.672, -1.377, 18.514], [-1.161, -0.318, 18.396]]}}], "notes_on_the_results": {"notes": ["the search could add or remove atoms at the chemical potentials given, as if from a reservoir, and the interface energy includes what that gained; had the two crystals been their only source, with pure elements left over, the same cells would give 3.47 J/m², or less if those elements reacted in turn"]}, "run_times": ["structure search with the learned potential PET-MAD (147 atoms): 1,048 s on 16 vCPUs (AMD EPYC).", "r²SCAN relaxation in our DFT code (147 atoms): 867 s on 16 vCPUs (Intel Xeon).", "r²SCAN single point in our DFT code (147 atoms): 571 s on 16 vCPUs (Intel Xeon)."]}